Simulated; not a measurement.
{"formula": "YOF", "space_group": "R-3m", "property": "Seebeck coefficient against doping and temperature", "of": {"carriers": "holes"}, "method": {"name": "Boltzmann equation at a constant relaxation time, on r²SCAN's bands with spin–orbit coupling", "program": "The DFT code and BoltzTraP2 26.3.1", "known_error": "In our only tests with gaps over 1 eV in r²SCAN, on three oxides and TiCoSb, whose gaps reach 2.2 eV, it fell short of all 14 measured coefficients, typically by a third."}, "notes": ["BoltzTraP2 interpolated the bands from 113 k-points that symmetry leaves distinct, and misses further points near the edges by about 1 meV.", "Each mass is that of one parabolic band with as many holes and the same conductivity or Seebeck coefficient.", "While one sign of carrier conducts, the coefficient depends on how the relaxation time changes with energy, and not on its length. The second set of values has scattering in proportion to the density of states, which in doped crystals missed measurements by more, nearly always falling short, and sometimes had the wrong sign.", "Doping only moves the Fermi level in the static crystal's bands, which is crude at 10²¹ per cm³. Phonon drag and polarons are left out, and whether the crystal can be so doped or so heated isn't calculated.", "The remaining notes are on the crystal's structure and ground state.", "The gap in r²SCAN is typically 20 to 30% too narrow, by our tests."], "caution": "Some of these results are doubtful; see the notes after them.", "values": {"net_doping_per_cm3": [1e+18, 1e+19, 1e+20, 1e+21], "seebeck_coefficient_microvolt_per_K": {"300 K": [727, 529, 331, 136], "600 K": [788, 590, 392, 195], "900 K": [826, 627, 429, 232]}, "seebeck_coefficient_with_scattering_by_density_of_states_microvolt_per_K": {"300 K": [718, 519, 321, 125], "600 K": [765, 567, 368, 167], "900 K": [794, 595, 397, 197]}, "seebeck_coefficient_by_axis_microvolt_per_K": {"a": {"300 K": [727, 529, 330, 135], "600 K": [786, 588, 389, 192], "900 K": [822, 624, 425, 228]}, "c": {"300 K": [804, 608, 413, 258], "600 K": [975, 777, 578, 373], "900 K": [962, 764, 565, 359]}}, "conductivity_over_relaxation_time_1e18_per_ohm_m_s": {"300 K": [0.0097, 0.097, 0.97, 9.4], "600 K": [0.0086, 0.086, 0.85, 8.2], "900 K": [0.0069, 0.069, 0.69, 6.5]}, "conductivity_over_relaxation_time_by_axis_1e18_per_ohm_m_s": {"a": {"300 K": [0.014, 0.14, 1.4, 14], "600 K": [0.013, 0.13, 1.3, 12], "900 K": [0.01, 0.1, 1.0, 9.4]}, "c": {"300 K": [0.0001, 0.001, 0.01, 0.12], "600 K": [0.00032, 0.0033, 0.033, 0.41], "900 K": [0.00056, 0.0056, 0.057, 0.62]}}, "fermi_level_below_the_valence_band_top_eV": {"300 K": [-0.17, -0.11, -0.05, 0.03], "600 K": [-0.37, -0.26, -0.14, 0.0], "900 K": [-0.61, -0.43, -0.25, -0.06]}, "conductivity_mass_in_electron_masses": {"300 K": [2.9, 2.9, 2.9, 3.0], "600 K": [3.3, 3.3, 3.3, 3.4], "900 K": [4.1, 4.1, 4.1, 4.3]}, "seebeck_mass_in_electron_masses": {"300 K": [6.1, 6.1, 6.0, 5.3], "600 K": [4.9, 4.9, 4.9, 4.6], "900 K": [4.4, 4.4, 4.4, 4.2]}, "highest_power_factor_over_relaxation_time_1e10_W_per_m_K2_s": {"300 K": 18, "600 K": 31, "900 K": 35}, "doping_at_that_power_factor_per_cm3": {"300 K": 7e+20, "600 K": 1e+21, "900 K": 1e+21}, "seebeck_coefficient_at_that_power_factor_microvolt_per_K": {"300 K": 170, "600 K": 195, "900 K": 232}, "gap_of_these_bands_eV": 5.49}, "structure": {"cell": {"a": 3.797, "c": 18.904}, "sites": [["Y", "6c", 0, 0, 0.2415], ["O", "6c", 0, 0, 0.1213], ["F", "6c", 0, 0, 0.3695]], "relaxed_in": "r²SCAN", "starting_structure": "a measured one from the Crystallography Open Database"}, "ground_state": {"method": "r²SCAN", "program": "dft", "energy_above_hull_meV_per_atom": 0, "magnetic_order": "none"}, "notes_on_the_results": {"notes": ["The bands have a gap of 5.49 eV, against a gap of 5.49 eV without spin–orbit coupling.", "Within 0.3 eV of their top, the valence bands have maxima at a point near k = (0.33, 0.32, 0.15) (2 valleys) and at Γ (one valley, 0.14 eV lower). Here k is in the reciprocal axes of the conventional cell. Valleys with a barrier of under 15 meV between them count as one.", "The values without an axis are for grains of all orientations side by side. It can conduct under 5% as well along c as it does at best, so the coefficient there is of little use.", "The highest power factor is sought among the dopings of 10¹⁷ to 10²¹ per cm³ that give the coefficient the carriers' own sign, and leave the Fermi level within 0.5 eV of the gap. At 600 and 900 K it is still rising at one of those limits."]}, "run_times": {"this_property": ["r²SCAN+SOC single point with band energies (6 atoms, 108 k-points, bands at 58 k-points): 37 s on 4 vCPUs (Intel Xeon).", "r²SCAN+SOC single point with band energies (6 atoms, 108 k-points, bands at 79 k-points): 13 s on 16 vCPUs (AMD EPYC).", "BoltzTraP2, band interpolation and Boltzmann transport (6 atoms, 4 bands, 113 irreducible k-points): 7 s on 4 vCPUs (AMD EPYC).", "BoltzTraP2, band interpolation and search for valleys (6 atoms, 4 bands, 113 irreducible k-points): 4 s on 4 vCPUs (AMD EPYC).", "Together these used 6.7 vCPU-minutes."]}}